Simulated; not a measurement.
{"material": "P-3m1 PtSe₂(0001) on Pnma Co₂Si(001)", "family": "joints between two conductors", "design": {"substrate": "Co2Si", "film": "PtSe2", "fit": 1}, "method": "One abrupt interface between two stoichiometric slabs in vacuum, at 0 K, with the film strained to the substrate. Indices are on the axes of each space group's standard setting. Each crystal was relaxed beforehand in r²SCAN+rVV10 in VASP. The learned potential PET-MAD ranked its faces and endings, and with D3 chose the arrangement, and but for magnetic metals and some other magnets set the film's thinning and inner displacements and each slab's far face, which DFT holds as they are. r²SCAN+rVV10 in our DFT code (PAW, 480 eV, dipole correction) relaxed up to 6 Å on each side of the interface, and the same atoms of each slab alone, for up to three pairs of endings. The values are those of the pair with the highest work of separation less the cost of its two cuts, which is the potential's less what the bare slabs gain in DFT.", "check_against_measurements": {"summary": "The works were compared with published values for 30 pairs. The 6 pairs of solid elements, whose values rest on estimated surface energies, were 0.27 J/m² off (root mean square), but the 24 of a metal on a carbide, nitride or boride, mostly measured as liquid drops and then raised by 28% (the median by which the solid metals' calculated surface energies exceed their liquids' measured surface tensions), were 1.3 J/m² too high on average, and their differences hardly beat predicting none (1.15 against 1.26 J/m²). The work functions of 41 faces, nearly all of elements, were 0.31 eV off, and 0.11 eV too low on average. Works between other compounds, and the distance, are unchecked. About a fifth of the library was added after this comparison: most of its magnets, ordered alloys and semimetals, every crystal of over 24 atoms, and those with Pr, Nd or a noble gas.", "properties": {"work of separation": {"bar": "missed, with an error in a change of 1.18 J/m², against a bar of 0.45 and 1.44 for predicting no change", "least_change_taken_as_resolved": "1.45 J/m²"}, "contact potential": {"bar": "missed, with an error in a change of 0.41 eV, against a bar of 0.30 and 0.82 for predicting no change", "least_change_taken_as_resolved": "0.45 eV"}}}, "warnings": ["Co₂Si is taken to have no magnetic order, and so has no spin here, whether or not r²SCAN would give it a moment.", "Nothing tests how far the two crystals would react in time, or whether this interface could be grown. Other faces, endings or oxygen contents can give very different values."], "caution": "Some of these results are doubtful; see the notes after them.", "substrate": {"formula": "Co2Si", "space_group": "Pnma", "lattice_lengths_A": [4.798, 3.659, 6.982], "face": "(001)", "cells_in_the_ending": 1, "outer_planes_before_relaxing": "CoSi, Co at 1.1 Å, Co at 1.5 Å, CoSi at 2.4 Å", "on_the_relaxed_bare_face": "each element's outermost atom lies at a depth of 0.0 Å for Co and 0.2 Å for Si", "bare_work_function_eV": 4.79}, "film": {"formula": "PtSe2", "space_group": "P-3m1", "lattice_lengths_A": [3.73, 3.73, 5.346], "face": "(0001)", "cells_in_the_ending": 1, "outer_planes_before_relaxing": "Se, Pt at 1.3 Å, Se at 2.6 Å", "on_the_relaxed_bare_face": "each element's outermost atom lies at a depth of 0.0 Å for Se and 1.3 Å for Pt", "note": "The lattice lengths are the unstrained crystal's, and the bare levels the strained film's.", "bare_work_function_eV": 4.94}, "fit": "6 cells of PtSe₂(0001) on 4 of Co₂Si(001), with [11-20] along [010], in 70.2 Å² and 150 atoms; the film is strained by −1.0% and −1.9% in the plane and +2.3% along its normal", "values": {"work_of_separation_J_per_m2": 1.2, "shortest_distance_across_A": 2.21, "contact_potential_eV": 0.15}, "standard_errors": {"contact_potential_eV": 0.23}, "definitions": {"work_of_separation_J_per_m2": "The energy to part the interface into two relaxed slabs, with the film still strained.", "shortest_distance_across_A": "The shortest distance between an atom of the substrate and one of the film.", "contact_potential_eV": "The film's work function less the substrate's, on the bare faces that join.", "standard_errors": "Rough allowances for tied endings, a field in a slab, charge in r²SCAN's bands or a semimetal's gap on the k-mesh. They aren't statistical, and leave out the method's own error."}, "search": ["the learned potential PET-MAD, with D3's dispersion, relaxed 32 placings, and has a work of separation of 1.51 J/m² for this one", "Co₂Si ends, before relaxing and in one cell of its face, in CoSi, Co at 1.1 Å, Co at 1.5 Å, CoSi at 2.4 Å", "PtSe₂ ends, before relaxing and in one cell of its face, in Se, Pt at 1.3 Å, Se at 2.6 Å"], "other_endings": [], "bonding": "shortest distance across 2.21 Å (Se–Co, the film's atom first); contacts within 1.17 times their covalent radii and 0.7 Å of both atoms' shortest: Se–Co 12.8 per nm² at 2.21–2.78 Å, Se–Si 1.4 per nm² at 2.36 Å, Pt–Co 1.4 per nm² at 2.98 Å", "structure": {"cell_A": [[3.659, 0.0, 0.0], [0.0, 19.191, 0.0], [0.0, 0.0, 43.2]], "symbols": "Co Si Co Co Si Co Co Si Co Co Si Co Co Si Co Co Si Co Co Si Co Co Si Co Co Si Co Co Si Co Co Si Co Co Si Co Co Si Co Co Si Co Co Si Co Co Si Co Co Si Co Co Si Co Co Si Co Co Si Co Co Si Co Co Si Co Co Si Co Co Si Co Co Si Co Co Si Co Co Si Co Co Si Co Co Si Co Co Si Co Co Si Co Co Si Co Se Pt Se Se Pt Se Se Pt Se Se Pt Se Se Pt Se Se Pt Se Se Pt Se Se Pt Se Se Pt Se Se Pt Se Se Pt Se Se Pt Se Se Pt Se Se Pt Se Se Pt Se Se Pt Se Se Pt Se Se Pt Se", "substrate_atoms": 96, "positions_from_the_learned_potential_A": [[0.91, 1.4, 7.53], [0.91, 3.73, 7.68], [2.74, 0.18, 8.44], [2.74, 2.61, 8.8], [0.91, 1.5, 9.71], [0.91, 3.97, 9.97], [2.74, 0.81, 10.81], [2.74, 3.32, 11.1], [0.92, 2.22, 11.91], [0.91, 4.62, 12.34], [2.74, 0.95, 13.11], [2.74, 3.22, 13.4], [0.91, 1.57, 14.3], [0.91, 3.84, 14.59], [2.74, 0.17, 15.36], [2.74, 2.57, 15.77], [0.92, 1.43, 16.58], [0.92, 4.01, 16.85], [2.74, 0.8, 17.73], [2.75, 3.32, 17.92], [0.92, 2.26, 18.83], [0.92, 4.65, 19.22], [2.75, 1.24, 19.88], [2.75, 3.47, 20.18], [0.91, 6.2, 7.53], [0.91, 8.53, 7.68], [2.74, 4.98, 8.44], [2.74, 7.41, 8.8], [0.91, 6.3, 9.71], [0.91, 8.77, 9.97], [2.74, 5.61, 10.81], [2.74, 8.12, 11.1], [0.92, 7.02, 11.91], [0.91, 9.42, 12.34], [2.74, 5.75, 13.11], [2.74, 8.02, 13.4], [0.91, 6.37, 14.3], [0.91, 8.64, 14.59], [2.74, 4.98, 15.34], [2.75, 7.38, 15.78], [0.92, 6.28, 16.59], [0.92, 8.78, 16.85], [2.75, 5.64, 17.72], [2.75, 8.11, 17.98], [0.92, 7.0, 18.88], [0.92, 9.39, 19.2], [2.75, 5.89, 19.99], [2.75, 8.19, 20.26], [0.91, 11.0, 7.53], [0.91, 13.33, 7.68], [2.74, 9.78, 8.44], [2.74, 12.21, 8.8], [0.91, 11.1, 9.71], [0.91, 13.57, 9.97], [2.74, 10.41, 10.81], [2.74, 12.92, 11.1], [0.92, 11.82, 11.91], [0.91, 14.21, 12.34], [2.74, 10.55, 13.11], [2.74, 12.82, 13.4], [0.91, 11.17, 14.3], [0.91, 13.44, 14.59], [2.74, 9.78, 15.34], [2.74, 12.19, 15.8], [0.91, 11.08, 16.58], [0.91, 13.59, 16.89], [2.74, 10.41, 17.69], [2.74, 12.92, 18.08], [0.92, 11.76, 18.86], [0.91, 14.15, 19.32], [2.74, 10.56, 19.91], [2.75, 12.74, 20.4], [0.91, 15.8, 7.53], [0.91, 18.12, 7.68], [2.74, 14.58, 8.44], [2.74, 17.01, 8.8], [0.91, 15.9, 9.71], [0.91, 18.37, 9.97], [2.74, 15.2, 10.81], [2.74, 17.72, 11.1], [0.92, 16.61, 11.91], [0.91, 19.01, 12.34], [2.74, 15.35, 13.11], [2.74, 17.62, 13.4], [0.91, 15.97, 14.3], [0.91, 18.24, 14.59], [2.74, 14.59, 15.36], [2.74, 16.98, 15.84], [0.91, 15.89, 16.63], [0.91, 18.34, 16.96], [2.74, 15.22, 17.75], [2.74, 17.75, 18.24], [0.91, 16.59, 19.0], [0.91, 19.08, 19.48], [2.74, 15.38, 19.94], [2.74, 17.66, 20.61], [2.81, 13.49, 35.67], [0.98, 14.56, 34.34], [0.98, 12.44, 33.02], [2.81, 13.53, 30.28], [0.98, 14.6, 28.94], [0.98, 12.47, 27.61], [2.79, 13.47, 24.74], [0.96, 14.67, 23.52], [0.92, 12.79, 21.84], [0.98, 10.29, 35.67], [2.81, 11.37, 34.34], [2.81, 9.24, 33.02], [0.98, 10.33, 30.28], [2.81, 11.4, 28.94], [2.81, 9.28, 27.61], [1.03, 10.46, 24.81], [2.84, 11.4, 23.36], [2.83, 9.08, 22.35], [2.81, 7.09, 35.67], [0.98, 8.17, 34.34], [0.98, 6.04, 33.02], [2.81, 7.13, 30.28], [0.98, 8.2, 28.94], [0.98, 6.08, 27.61], [2.83, 7.16, 25.19], [1.01, 8.19, 23.82], [0.99, 6.06, 22.56], [0.98, 3.9, 35.67], [2.81, 4.97, 34.34], [2.81, 2.84, 33.02], [0.98, 3.93, 30.28], [2.81, 5.01, 28.94], [2.81, 2.88, 27.61], [0.99, 3.84, 25.1], [2.82, 5.0, 23.88], [2.8, 3.02, 22.34], [2.81, 0.7, 35.67], [0.98, 1.77, 34.34], [0.98, 18.83, 33.02], [2.81, 0.73, 30.28], [0.98, 1.81, 28.94], [0.98, 18.87, 27.61], [2.8, 0.73, 24.8], [0.98, 1.82, 23.51], [0.94, 18.83, 21.84], [0.98, 16.69, 35.67], [2.81, 17.76, 34.34], [2.81, 15.64, 33.02], [0.98, 16.73, 30.28], [2.81, 17.8, 28.94], [2.81, 15.67, 27.61], [0.98, 16.79, 24.91], [2.8, 17.84, 23.48], [2.78, 15.75, 22.28]], "relaxed_positions_A": [[0.91, 1.4, 7.53], [0.91, 3.73, 7.68], [2.74, 0.18, 8.44], [2.74, 2.61, 8.8], [0.91, 1.5, 9.71], [0.91, 3.97, 9.97], [2.74, 0.81, 10.81], [2.74, 3.32, 11.1], [0.92, 2.22, 11.91], [0.91, 4.62, 12.34], [2.74, 0.95, 13.11], [2.74, 3.22, 13.4], [0.91, 1.57, 14.3], [0.91, 3.84, 14.59], [2.74, 0.18, 15.37], [2.74, 2.59, 15.79], [0.92, 1.42, 16.59], [0.92, 3.99, 16.87], [2.75, 0.79, 17.74], [2.75, 3.34, 17.99], [0.92, 2.23, 18.85], [0.92, 4.64, 19.25], [2.74, 1.23, 19.88], [2.74, 3.45, 20.26], [0.91, 6.2, 7.53], [0.91, 8.53, 7.68], [2.74, 4.98, 8.44], [2.74, 7.41, 8.8], [0.91, 6.3, 9.71], [0.91, 8.77, 9.97], [2.74, 5.61, 10.81], [2.74, 8.12, 11.1], [0.92, 7.02, 11.91], [0.91, 9.42, 12.34], [2.74, 5.75, 13.11], [2.74, 8.02, 13.4], [0.91, 6.37, 14.3], [0.91, 8.64, 14.59], [2.74, 5.0, 15.36], [2.74, 7.4, 15.79], [0.92, 6.27, 16.6], [0.91, 8.78, 16.86], [2.75, 5.64, 17.74], [2.75, 8.11, 18.02], [0.92, 6.99, 18.91], [0.91, 9.38, 19.22], [2.75, 5.87, 20.02], [2.72, 8.16, 20.3], [0.91, 11.0, 7.53], [0.91, 13.33, 7.68], [2.74, 9.78, 8.44], [2.74, 12.21, 8.8], [0.91, 11.1, 9.71], [0.91, 13.57, 9.97], [2.74, 10.41, 10.81], [2.74, 12.92, 11.1], [0.92, 11.82, 11.91], [0.91, 14.21, 12.34], [2.74, 10.55, 13.11], [2.74, 12.82, 13.4], [0.91, 11.17, 14.3], [0.91, 13.44, 14.59], [2.74, 9.8, 15.36], [2.74, 12.21, 15.81], [0.91, 11.08, 16.6], [0.91, 13.57, 16.91], [2.74, 10.43, 17.71], [2.74, 12.92, 18.12], [0.91, 11.75, 18.92], [0.91, 14.16, 19.37], [2.73, 10.53, 19.94], [2.74, 12.71, 20.43], [0.91, 15.8, 7.53], [0.91, 18.12, 7.68], [2.74, 14.58, 8.44], [2.74, 17.01, 8.8], [0.91, 15.9, 9.71], [0.91, 18.37, 9.97], [2.74, 15.2, 10.81], [2.74, 17.72, 11.1], [0.92, 16.61, 11.91], [0.91, 19.01, 12.34], [2.74, 15.35, 13.11], [2.74, 17.62, 13.4], [0.91, 15.97, 14.3], [0.91, 18.24, 14.59], [2.74, 14.6, 15.38], [2.74, 16.99, 15.85], [0.91, 15.87, 16.63], [0.91, 18.33, 16.96], [2.74, 15.22, 17.77], [2.74, 17.75, 18.25], [0.91, 16.58, 19.02], [0.91, 19.07, 19.49], [2.74, 15.39, 19.98], [2.74, 17.66, 20.59], [2.83, 13.47, 35.79], [1.0, 14.54, 34.46], [1.0, 12.42, 33.14], [2.83, 13.51, 30.4], [1.0, 14.58, 29.06], [1.0, 12.45, 27.73], [2.8, 13.45, 24.74], [0.96, 14.66, 23.55], [0.91, 12.81, 21.81], [1.01, 10.27, 35.79], [2.83, 11.34, 34.46], [2.83, 9.22, 33.14], [1.0, 10.31, 30.4], [2.83, 11.38, 29.06], [2.83, 9.25, 27.73], [1.04, 10.5, 24.83], [2.86, 11.39, 23.37], [2.87, 9.05, 22.38], [2.83, 7.07, 35.79], [1.0, 8.14, 34.46], [1.0, 6.02, 33.14], [2.83, 7.11, 30.4], [1.0, 8.18, 29.06], [1.0, 6.06, 27.73], [2.86, 7.19, 25.29], [1.03, 8.21, 23.91], [1.01, 6.08, 22.66], [1.01, 3.87, 35.79], [2.83, 4.95, 34.46], [2.83, 2.82, 33.14], [1.0, 3.91, 30.4], [2.83, 4.98, 29.06], [2.83, 2.86, 27.73], [1.01, 3.84, 25.19], [2.84, 5.02, 23.99], [2.82, 3.06, 22.44], [2.83, 0.68, 35.79], [1.0, 1.75, 34.46], [1.0, 18.81, 33.14], [2.83, 0.71, 30.4], [1.0, 1.79, 29.06], [1.0, 18.85, 27.73], [2.82, 0.71, 24.84], [0.99, 1.85, 23.59], [0.95, 18.81, 21.87], [1.01, 16.67, 35.79], [2.83, 17.74, 34.46], [2.83, 15.61, 33.14], [1.0, 16.71, 30.4], [2.83, 17.78, 29.06], [2.83, 15.65, 27.73], [0.98, 16.79, 24.97], [2.81, 17.82, 23.57], [2.79, 15.74, 22.32]], "largest_force_eV_per_A": 0.042}, "notes_on_the_results": {"warnings": ["PtSe₂ has few states at its Fermi level, which its faces, strain or doping can therefore move, and it's calculated without spin–orbit coupling. On this k-mesh its slab shows a gap of 0.46 eV, within which that level is unsure, and the standard errors allow half of it.", "The calculated cell of PtSe₂ differs in shape from its measured one by over 5%, so the fit and the strains may not be the real crystal's.", "Co₂Si relaxed to a volume 6% under that of the measured structure from which it started."]}, "run_times": ["structure search with the learned potential PET-MAD and D3 (150 atoms): 369 s on 16 vCPUs (AMD EPYC).", "r²SCAN+rVV10 relaxation of a slab in our DFT code, 3 runs (54 to 150 atoms): 37 to 729 s each on 16 vCPUs (AMD EPYC).", "r²SCAN+rVV10 single point of a slab in our DFT code (150 atoms): 693 s on 60 vCPUs (Intel Xeon).", "r²SCAN+rVV10 single point of a slab in our DFT code, 2 runs (54 to 96 atoms): 200 to 389 s each on 16 vCPUs (AMD EPYC)."]}